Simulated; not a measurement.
{"formula": "WO2Cl2", "space_group": "Pmc2_1", "property": "Bader charges", "method": {"name": "r²SCAN+rVV10, with Bader's analysis of the density", "program": "our DFT code", "known_error": "In our tests on over 100 crystals, our DFT code's and VASP's mean charges of an element differed by 0.01 e in the median, and by about 0.3 e at most, in perchlorates, where our DFT code's match a calculation with all the electrons."}, "notes": ["A Bader charge is not an oxidation state: in a salt it's usually smaller, and in an alloy it also counts how the atoms share the space.", "Our own script averages the atoms' charges, and gives any maximum of the density on a bond between two like atoms of a non-metal or metalloid to those atoms.", "The values leave out spin–orbit coupling.", "The remaining notes are on the crystal's structure and ground state.", "The gap in r²SCAN+rVV10 is typically 20 to 30% too narrow, by our tests."], "caution": "The crystal's structure or ground state is in some doubt; see the notes after the results.", "structure": {"cell": {"a": 7.978, "b": 3.865, "c": 7.623}, "sites": [["W", "2a", 0, 0.0554, 0], ["O", "2a", 0, 0.0071, 0.2308], ["O", "2a", 0, 0.4925, 0.483], ["Cl", "4c", 0.2838, 0.0165, 0.4664]], "relaxed_in": "r²SCAN+rVV10", "starting_structure": "a calculated one from the Materials Project"}, "values": {"mean_charges_e": {"W": 2.94, "O": -1.02, "Cl": -0.45}, "mean_basin_volumes_Å3": {"W": 9.7, "O": 14.3, "Cl": 32.3}}, "ground_state": {"method": "r²SCAN+rVV10", "program": "our DFT code", "energy_above_hull_meV_per_atom": 17, "magnetic_order": "none"}, "notes_on_the_results": {"notes": ["The basins leave out 13% of the cell, where the density is under 0.001 electrons per bohr³.", "The remaining notes are on the crystal's structure and ground state.", "The crystal lies 17 meV per atom above another structure of this formula, one from our own calculations in space group Cc."]}, "run_times": {"this_property": ["Our DFT code, r²SCAN+rVV10 single point with Bader charges (10 atoms, 160 k-points): 33 s on 4 vCPUs (AMD EPYC)."]}}